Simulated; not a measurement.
{"formula": "InBr", "space_group": "Cmcm", "property": "the electronic and static permittivities, Born charges and optical vibrations at Γ", "method": {"name": "the dielectric response, starting from the crystal as relaxed in LDA", "program": "our DFT code", "run_in": "LDA", "as_run": ["Our DFT code calculated the response to a field and the vibrations at Γ by perturbation theory in LDA, for the relaxed crystal."], "by_quantity": ["birefringence: LDA, of the electrons alone, at long wavelengths; in size", "refractive index: LDA, of the electrons alone, at long wavelengths"], "in_general": "Perturbation theory gives the electronic permittivity and, except in most magnets, the Born charges. Where it can't take the ground state's functional, another stands in. Harmonic vibrations give the ions' part. Against measurements, r²SCAN's electronic permittivity was typically 5% off (HSE06's 2%), at worst 31% high or 66% low, and the top frequency 3%. Across 120 crystals, r²SCAN's static permittivity was typically 4% off below 20, and 21% above. Our DFT code gives the electrons' response and force constants. A repeat uses VASP. Our own scripts take slopes where runs give only forces or Berry phases, impose symmetry and sum rules, find the modes, and apply Gonze and Lee's formulas.", "caveats": ["In our tests r²SCAN's ε∞ was 7% above measurement in GaAs, but 29% in Cu₂O, whose band edge has d states."]}, "notes": ["Our DFT code calculated the response to a field and the vibrations at Γ by perturbation theory in LDA, for the relaxed crystal."], "caution": "Some of these results are doubtful; see the notes after them.", "values": {"electronic_permittivity": 9.94, "static_permittivity": 40.0, "refractive_index": 3.153, "birefringence": 0.552, "lowest_optical_vibration_at_Γ_in_cm⁻¹": 25, "highest_vibration_at_Γ_without_the_longitudinal_shift_in_cm⁻¹": 107, "highest_vibration_at_Γ_with_the_longitudinal_shift_in_cm⁻¹": 135}, "structure": {"cell": {"a": 4.396, "b": 11.812, "c": 4.407}, "sites": [["In", "4c", 0, 0.1019, 0.25], ["Br", "4c", 0, 0.3517, 0.25]], "relaxed_in": "LDA", "starting_structure": "a measured one from the Crystallography Open Database"}, "notes_on_the_results": {"notes": ["Electronic permittivity ε∞, with the ions held: 8.42 along a, 9.46 along b and 11.93 along c, with a mean of 9.94. Well below the gap and above the vibrations, the mean gives a refractive index of 3.153, and the birefringence is 0.552. In LDA, whose gaps are usually too narrow, the least direct gap is only 0.77 eV, so the index and the figures that follow from it may be too large. In our tests r²SCAN's ε∞ was 7% above measurement in GaAs, but 29% in Cu₂O, whose band edge has d states.", "Born charges in e, as means over directions: In +2.48, Br −2.48.", "Static permittivity, with the ions free and the cell held: 29.8 along a, 32.7 along b and 57.7 along c, with a mean of 40.0. Of the 30.1 that the ions add to the mean, 15.2 comes from the vibration at 50 cm⁻¹ (kinetic energy 59% Br and 41% In), 7.73 from that at 73 cm⁻¹ (59% Br and 41% In) and 7.11 from that at 68 cm⁻¹ (59% Br and 41% In). The polar vibrations' mean frequency, weighted by what each adds and taken over inverse squares, is 58 cm⁻¹.", "Optical vibrations at Γ, without the longitudinal shift, in cm⁻¹: 25, 50*, 59, 68*, 73*, 74, 85, 85, 107. Those marked * are infrared-active. The lowest one's kinetic energy is 95% In, and the highest one's 50% Br and 50% In. With the field that a long polar wave brings, the highest frequency in any direction is 135 cm⁻¹, and that vibration's kinetic energy is 59% Br and 41% In."], "on_the_method": {"caveats": ["In LDA, whose gaps are usually too narrow, the least direct gap is only 0.77 eV, so the index and the figures that follow from it may be too large."]}}, "run_times": {"this_calculation": ["Our DFT code, LDA DFPT Γ-point phonons, permittivity and Born charges with their ground state (4 atoms, 420 k-points, 3,640-point k-mesh for the field's response in a reduced basis): 2.0 min on 16 vCPUs (AMD EPYC).", "Our DFT code, LDA DFPT Γ-point phonons with their ground state (4 atoms, 1,350 k-points): 32 s on 16 vCPUs (AMD EPYC).", "Together these used 41 vCPU-minutes."]}}